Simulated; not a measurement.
{"formula": "CuPSe2", "space_group": "Pnma", "property": "orbital make-up of the electronic states", "method": {"name": "r²SCAN, with Löwdin's projections of the states", "program": "our DFT code", "known_error": "In our tests on 61 crystals, our DFT code and VASP agreed within 0.05 eV on a centre and 1 point on a share nine times in ten, but another choice of orbitals often changes a share by 10 to 60% of itself, and typically moves a centre by 0.1 eV, or by 0.3 for an early metal's d and 0.7 for a metal's p."}, "notes": ["Our DFT code projects the states on free atoms' orbitals, made orthogonal by Löwdin's method, and our own script averages over energy, so counts and shares are approximate.", "A shell's centre is the mean energy of the middle 80% of its filled states, over all its element's atoms, and its marks are the means around their 10% and 90% points. Its count includes its share of the bonds, so a formally empty shell has one too.", "Energies are from the Fermi level, and states are counted down to −12 eV, or −17 for P 3p and Se 4p. A shell may have gaps between its marks, so its centre is a mean and needn't be a level. Weight in a distant band can pull a mark far out, and the centre too.", "Densities of states are of both spins, and are converged to about 5%, except beside narrow peaks and in dips. Those at the Fermi level are averaged over about 0.1 eV, so beside a steep edge they take in its tail.", "The rest of the states lies in shells that aren't named, such as most elements' outer s, or in no orbital, as between the atoms. Most metals' empty p shells aren't projected on, so their neighbours' counts and shares take in part of that weight.", "These states are calculated without spin–orbit coupling, which would split Se 4p."], "structure": {"cell": {"a": 8.278, "b": 3.955, "c": 11.17}, "sites": [["Cu", "4c", 0.2118, 0.25, 0.141], ["P", "4c", 0.049, 0.25, 0.4613], ["Se", "4c", 0.3066, 0.25, 0.5149], ["Se", "4c", 0.4822, 0.25, 0.2284]], "relaxed_in": "r²SCAN", "starting_structure": "a calculated one from the Alexandria database"}, "values": {"filled_shells": {"Cu 3d": {"electrons_per_atom": 9.7, "centre_eV": -2.01, "lower_mark_eV": -3.5, "upper_mark_eV": -0.8}, "P 3p": {"electrons_per_atom": 3.1, "centre_eV": null, "lower_mark_eV": null, "upper_mark_eV": -1.7}, "Se 4p": {"electrons_per_atom": 4.5, "centre_eV": -3.28, "lower_mark_eV": -6.4, "upper_mark_eV": -0.7}}, "states_at_the_fermi_level_per_eV_per_atom": 0.34, "mean_states_per_eV_per_atom_in_ranges_from_the_fermi_level": {"−1.5 to 0 eV": 0.85, "−0.3 to 0 eV": 0.44, "0 to 0.3 eV": 0.25, "0 to 1.5 eV": 0.087}, "shares_at_the_fermi_level_percent": {"Se 4p": 53, "Cu 3d": 28, "P 3p": 11, "the rest": 8}, "states_at_the_fermi_level_per_eV_per_atom_of_its_element": {"Cu 3d": 0.39, "P 3p": 0.15, "Se 4p": 0.36}}, "ground_state": {"method": "r²SCAN", "program": "our DFT code", "energy_above_hull_meV_per_atom": 60, "magnetic_order": "none"}, "notes_on_the_results": {"notes": ["Part of P 3p lies far down, among the s bands, which pull its lower mark down to −13.3 eV, and can pull its centre too, which comes out at −6.21 eV, so neither is given as a value.", "Within 1.5 eV of the Fermi level the density of states, per eV and atom and averaged over about 0.1 eV, is highest (1.27) at −1.10 eV. It stays above half of that from −2.23 to −0.33 eV, which reaches beyond those 1.5 eV. Within 1.5 eV of the Fermi level it is lowest (0.041) at +0.85 eV."]}, "run_times": {"this_property": ["Our DFT code, r²SCAN single point with density of states (16 atoms, 180 k-points, 816-point k-mesh for the density of states): 64 s on 16 vCPUs (Intel Xeon)."]}}